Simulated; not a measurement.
{"formula": "Ca6Al2Bi", "space_group": "Immm", "property": "relaxed structure and formation energy", "method": {"name": "r²SCAN", "program": "dft", "known_error": "On alloys and other crystals with few anions or none in our tests, it missed measured formation enthalpies by 0.05 eV per atom and volumes by 1.5% on average. Its competing phases and elements may have used any of our builds. Put on one zero, their energies agreed within 0.13 meV per atom in nine of ten, but about one magnetic run in fifty ended in another state."}, "notes": ["The values with spin–orbit coupling rest on a further run, with no atom moved. All the others leave it out.", "The hull is built from a list of measured and predicted phases of these elements, in the same method. Most of those were relaxed by a learned potential and then loosely by DFT, which in a few left the potential's cell as it was.", "Without spin–orbit coupling, which lowers free atoms of Tl, Pb, Bi and Po, the cohesive energy is too high.", "The states at the Fermi level are averaged over about 0.1 eV.", "A label such as Ca1 counts that element's sites, in the structure's order.", "The formation energy is relative to fcc Ca, fcc Al and rhombohedral Bi.", "Our list of phases has no other structure of this formula, so none was compared."], "caution": "Some of these results are doubtful; see the notes after them.", "values": {"formation_energy_eV_per_atom": -0.376, "energy_above_hull_meV_per_atom": 77, "cohesive_energy_eV_per_atom": 2.82, "band_gap_eV": 0.0, "states_at_fermi_level_per_eV_per_atom": 0.63, "unenhanced_sommerfeld_coefficient_mJ_per_K2_per_mol_of_atoms": 1.49, "density_g_per_cm3": 2.85, "volume_Å3_per_atom": 32.59, "magnetic_order": "none", "kind_of_order_is_decided_in_this_method": false, "list_of_orders": [{"order": "parallel spins", "energy_meV_per_magnetic_atom": 0}, {"order": "no moments", "energy_meV_per_magnetic_atom": 2.2}], "formation_energy_with_spin_orbit_eV_per_atom": -0.368, "band_gap_with_spin_orbit_eV": 0.0, "states_at_fermi_level_with_spin_orbit_per_eV_per_atom": 0.64, "dimensions_of_bonding": 3, "is_polar": false, "nearest_neighbours_Å": {"Al–Al": 2.57, "Ca–Al": 3.15, "Ca–Bi": 3.33}, "neighbours": {"Ca1": "2 Al at 3.15 and 3.39 Å, 2 Bi at 3.48 and 3.64 Å and 8 Ca at 3.69 to 3.89 Å", "Ca2": "3 Al at 3.17 Å, 1 Bi at 3.59 Å and 10 Ca at 3.69 to 4.16 Å", "Ca3": "3 Al (2 at 3.25 and 1 at 3.30 Å), 2 Bi at 3.33 and 3.97 Å and 9 Ca at 3.78 to 4.16 Å", "Al1 and Al2": "1 Al at 2.57 to 2.79 Å and 8 Ca at 3.15 to 3.39 Å", "Bi1": "12 Ca (4 at 3.59, 4 at 3.64 and 4 at 3.97 Å) [icosahedron]", "Bi2": "8 Ca (4 at 3.33 and 4 at 3.48 Å)"}, "shortest_distances_of_other_pairs_Å": {"Al–Bi": 3.72}, "lowest_mixture_of_other_formulas": [{"formula": "Ca8Al3", "space_group": "P-1", "share_of_atoms": 0.597, "formation_energy_eV_per_atom": -0.185, "structure_is_from": "the Materials Project"}, {"formula": "Ca5Bi3", "space_group": "Pnma", "share_of_atoms": 0.296, "formation_energy_eV_per_atom": -1.042, "structure_is_from": "the Materials Project"}, {"formula": "Ca4Al5", "space_group": "P6_3/mmc", "share_of_atoms": 0.107, "formation_energy_eV_per_atom": -0.315, "structure_is_by_analogy": true}], "energy_above_that_mixture_meV_per_atom": 77}, "structure": {"cell": {"a": 10.124, "b": 10.228, "c": 11.329}, "sites": [["Ca", "8l", 0, 0.2895, 0.2413], ["Ca", "8m", 0.2031, 0, 0.1737], ["Ca", "8n", 0.2713, 0.3152, 0], ["Al", "4g", 0, 0.1364, 0], ["Al", "4i", 0, 0, 0.3868], ["Bi", "2b", 0, 0.5, 0.5], ["Bi", "2d", 0.5, 0, 0.5]], "relaxed_in": "r²SCAN", "before_relaxation": {"source": "a calculated one from the Alexandria database", "space_group": "Immm", "cell": {"a": 10.121, "b": 10.243, "c": 11.317}, "sites": [["Ca", "8l", 0, 0.2895, 0.2416], ["Ca", "8m", 0.2037, 0, 0.1746], ["Ca", "8n", 0.273, 0.3143, 0], ["Al", "4g", 0, 0.137, 0], ["Al", "4i", 0, 0, 0.3857], ["Bi", "2b", 0, 0.5, 0.5], ["Bi", "2d", 0.5, 0, 0.5]]}}, "notes_on_the_results": {"notes": ["DFT reaches this structure both by itself and after a learned potential has taken the relaxation's first steps. No distortion of lower symmetry was looked for, except any that an order of spins or orbitals brings, so the crystal may be unstable against one.", "The magnetic order is undecided, since the lowest states are too close to rank with confidence. One of them has a net moment of 1.0 μB per formula unit, and the values are for another.", "This is the lowest state found from seven collinear starts. The list's distances and energies, per Ca, are from rougher runs with fewer k-points, on the structure relaxed from parallel spins. With the two compared states relaxed and with the full k-points, this state lies 0.8 meV per Ca below parallel spins."]}, "run_times": {"relaxation_and_ground_state": ["The learned potential PET-MAD, first guess at the structure, which DFT may not use (18 atoms): 13 s on 4 vCPUs (AMD EPYC).", "r²SCAN single point, 3 runs (18 atoms): from 19 s (72 k-points, light settings) to 53 s (16 k-points, spin-polarised) on 4 vCPUs (AMD EPYC), summing to 2.0 min.", "r²SCAN single point, 9 runs: from 15 s (18 atoms, 72 k-points, spin-polarised, light settings) to 84 s (18 atoms, 192 k-points, spin-polarised) on 16 vCPUs, summing to 4.8 min.", "r²SCAN relaxation, 4 runs (18 atoms): from 15 s (72 k-points, 5 steps) to 47 s (72 k-points, spin-polarised, 6 steps) on 16 vCPUs, summing to 2.0 min.", "r²SCAN single point with band energies (18 atoms, 96 k-points, bands at 92 k-points): 23 s on 16 vCPUs (AMD EPYC).", "r²SCAN single point with density of states (18 atoms, 32 k-points, 256-point k-mesh for the density of states): 15 s on 16 vCPUs (AMD EPYC).", "r²SCAN+SOC single point with density of states (18 atoms, 32 k-points, 256-point k-mesh for the density of states): 41 s on 16 vCPUs (AMD EPYC).", "Together these used 2.3 vCPU-hours."]}}